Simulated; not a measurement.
{"series": "O going under RhAl(110)", "what_changes": "the coverage", "about": "These values are gathered from the members' own records, and the series may have further members that aren't given here. A pair of members is compared in the methods that have both. The methods disagree on it if two put it in opposite orders, each by more than any stated margin, and it's otherwise too close to tell if one is within that margin. Signs are counted likewise. A percentage is null where the mean size is within the margin. Agreement between methods doesn't show that they're right.", "quantities": [{"quantity": "the shallow state's energy over that on the face, in eV", "methods_and_checks": ["Plane-wave PAW DFT in VASP 6.6.1, with its usual datasets at 450 eV. rev-vdW-DF2 made the structures, from the proposals of the learned potential PET-MAD. RPBE, BEEF-vdW and r²SCAN+rVV10 are single points on those, with all lengths scaled to each one's own lattice. The face is an ideal one, in a small cell with no other defect, and energies are electronic unless they say otherwise. The shallow zone is the first 2 to 3 Å under the face, and the deep one the next as many. The values are for one atom going under, while any others stay on the face. Our check against measurements, mostly quoted ones, had only lone atoms in pure metals, with no halogen and only two on a lattice site. It added the interstitials' zero-point energies. For the deepest H's energy against the enthalpy of solution in the bulk, in 14 cases (H), rev-vdW-DF2 was off by a mean 0.11 eV (24% of their mean size), and by 21% in the changes between them, which met our mark. The first figure is 42% in RPBE, 52% in BEEF-vdW and 23% in r²SCAN+rVV10. For the face's state against the deepest, beside the enthalpy of segregation, in 15 cases (C, S, Si and H), rev-vdW-DF2 was off by a mean 0.29 eV (23% of their mean size), and by 56% in the changes between them, which missed our mark. The first figure is 25% in RPBE, 25% in BEEF-vdW and 30% in r²SCAN+rVV10. Those on a lattice site were off by 0.70 eV (50%) and 0.75 eV (79%), against measurements that we had marked beforehand as weak. For the barriers against measured ones, most of which are of diffusion in the bulk and were set beside the inner hop's, in 15 cases (C, H, N and O), rev-vdW-DF2 was off by a mean 0.24 eV (18% of their mean size), and by 34% in the changes between them, which missed our mark. The first figure is 17% in RPBE, 19% in BEEF-vdW and 19% in r²SCAN+rVV10."], "members": [{"member": "1.3 on each nm²", "rev-vdW-DF2": 3.26, "RPBE": 3.33, "BEEF-vdW": 3.28, "r²SCAN+rVV10": 3.55}, {"member": "5.3 on each nm²", "rev-vdW-DF2": 2.13, "RPBE": 2.32, "BEEF-vdW": 2.2, "r²SCAN+rVV10": 2.28}], "agreement": {"margin": 0.05, "all methods": {"on_each_member's_sign": {"agree": 2, "disagree": 0}, "on_each_pair's_order": {"agree": 1, "disagree": 0}}, "RPBE against rev-vdW-DF2": {"on_each_member's_sign": {"agree": 2, "disagree": 0}, "on_each_pair's_order": {"agree": 1, "disagree": 0}, "mean_difference": 0.13, "mean_absolute_difference_as_percent_of_the_mean_size": 4.8, "mean_absolute_difference_in_changes_between_members_as_percent_of_their_mean_size": 10.6}, "BEEF-vdW against rev-vdW-DF2": {"on_each_member's_sign": {"agree": 2, "disagree": 0}, "on_each_pair's_order": {"agree": 1, "disagree": 0}, "mean_difference": 0.045, "mean_absolute_difference_as_percent_of_the_mean_size": 1.7, "mean_absolute_difference_in_changes_between_members_as_percent_of_their_mean_size": 4.4}, "r²SCAN+rVV10 against rev-vdW-DF2": {"on_each_member's_sign": {"agree": 2, "disagree": 0}, "on_each_pair's_order": {"agree": 1, "disagree": 0}, "mean_difference": 0.22, "mean_absolute_difference_as_percent_of_the_mean_size": 8.2, "mean_absolute_difference_in_changes_between_members_as_percent_of_their_mean_size": 12.4}}}, {"quantity": "the deep state's energy over that on the face, in eV", "methods_and_checks": ["Plane-wave PAW DFT in VASP 6.6.1, with its usual datasets at 450 eV. rev-vdW-DF2 made the structures, from the proposals of the learned potential PET-MAD. RPBE, BEEF-vdW and r²SCAN+rVV10 are single points on those, with all lengths scaled to each one's own lattice. The face is an ideal one, in a small cell with no other defect, and energies are electronic unless they say otherwise. The shallow zone is the first 2 to 3 Å under the face, and the deep one the next as many. The values are for one atom going under, while any others stay on the face. Our check against measurements, mostly quoted ones, had only lone atoms in pure metals, with no halogen and only two on a lattice site. It added the interstitials' zero-point energies. For the deepest H's energy against the enthalpy of solution in the bulk, in 14 cases (H), rev-vdW-DF2 was off by a mean 0.11 eV (24% of their mean size), and by 21% in the changes between them, which met our mark. The first figure is 42% in RPBE, 52% in BEEF-vdW and 23% in r²SCAN+rVV10. For the face's state against the deepest, beside the enthalpy of segregation, in 15 cases (C, S, Si and H), rev-vdW-DF2 was off by a mean 0.29 eV (23% of their mean size), and by 56% in the changes between them, which missed our mark. The first figure is 25% in RPBE, 25% in BEEF-vdW and 30% in r²SCAN+rVV10. Those on a lattice site were off by 0.70 eV (50%) and 0.75 eV (79%), against measurements that we had marked beforehand as weak. For the barriers against measured ones, most of which are of diffusion in the bulk and were set beside the inner hop's, in 15 cases (C, H, N and O), rev-vdW-DF2 was off by a mean 0.24 eV (18% of their mean size), and by 34% in the changes between them, which missed our mark. The first figure is 17% in RPBE, 19% in BEEF-vdW and 19% in r²SCAN+rVV10."], "members": [{"member": "1.3 on each nm²", "rev-vdW-DF2": 3.37, "RPBE": 3.52, "BEEF-vdW": 3.52, "r²SCAN+rVV10": 3.73}, {"member": "5.3 on each nm²", "rev-vdW-DF2": 3.38, "RPBE": 3.52, "BEEF-vdW": 3.5, "r²SCAN+rVV10": 3.8}], "agreement": {"margin": 0.05, "all methods": {"on_each_member's_sign": {"agree": 2, "disagree": 0}, "on_each_pair's_order": {"agree": 0, "disagree": 0, "too_close_to_tell": 1}}, "RPBE against rev-vdW-DF2": {"on_each_member's_sign": {"agree": 2, "disagree": 0}, "on_each_pair's_order": {"agree": 0, "disagree": 0, "too_close_to_tell": 1}, "mean_difference": 0.145, "mean_absolute_difference_as_percent_of_the_mean_size": 4.3, "mean_absolute_difference_in_changes_between_members_as_percent_of_their_mean_size": null}, "BEEF-vdW against rev-vdW-DF2": {"on_each_member's_sign": {"agree": 2, "disagree": 0}, "on_each_pair's_order": {"agree": 0, "disagree": 0, "too_close_to_tell": 1}, "mean_difference": 0.135, "mean_absolute_difference_as_percent_of_the_mean_size": 4.0, "mean_absolute_difference_in_changes_between_members_as_percent_of_their_mean_size": null}, "r²SCAN+rVV10 against rev-vdW-DF2": {"on_each_member's_sign": {"agree": 2, "disagree": 0}, "on_each_pair's_order": {"agree": 0, "disagree": 0, "too_close_to_tell": 1}, "mean_difference": 0.39, "mean_absolute_difference_as_percent_of_the_mean_size": 11.6, "mean_absolute_difference_in_changes_between_members_as_percent_of_their_mean_size": null}}}, {"quantity": "the barrier from the face to the shallow state, in eV", "methods_and_checks": ["Plane-wave PAW DFT in VASP 6.6.1, with its usual datasets at 450 eV. rev-vdW-DF2 made the structures, from the proposals of the learned potential PET-MAD. RPBE, BEEF-vdW and r²SCAN+rVV10 are single points on those, with all lengths scaled to each one's own lattice. The face is an ideal one, in a small cell with no other defect, and energies are electronic unless they say otherwise. The shallow zone is the first 2 to 3 Å under the face, and the deep one the next as many. The values are for one atom going under, while any others stay on the face. Our check against measurements, mostly quoted ones, had only lone atoms in pure metals, with no halogen and only two on a lattice site. It added the interstitials' zero-point energies. For the deepest H's energy against the enthalpy of solution in the bulk, in 14 cases (H), rev-vdW-DF2 was off by a mean 0.11 eV (24% of their mean size), and by 21% in the changes between them, which met our mark. The first figure is 42% in RPBE, 52% in BEEF-vdW and 23% in r²SCAN+rVV10. For the face's state against the deepest, beside the enthalpy of segregation, in 15 cases (C, S, Si and H), rev-vdW-DF2 was off by a mean 0.29 eV (23% of their mean size), and by 56% in the changes between them, which missed our mark. The first figure is 25% in RPBE, 25% in BEEF-vdW and 30% in r²SCAN+rVV10. Those on a lattice site were off by 0.70 eV (50%) and 0.75 eV (79%), against measurements that we had marked beforehand as weak. For the barriers against measured ones, most of which are of diffusion in the bulk and were set beside the inner hop's, in 15 cases (C, H, N and O), rev-vdW-DF2 was off by a mean 0.24 eV (18% of their mean size), and by 34% in the changes between them, which missed our mark. The first figure is 17% in RPBE, 19% in BEEF-vdW and 19% in r²SCAN+rVV10."], "members": [{"member": "1.3 on each nm²", "rev-vdW-DF2": 3.32, "RPBE": 3.43, "BEEF-vdW": 3.39, "r²SCAN+rVV10": 3.68}, {"member": "5.3 on each nm²", "rev-vdW-DF2": 2.26, "RPBE": 2.41, "BEEF-vdW": 2.32, "r²SCAN+rVV10": 2.48}], "agreement": {"margin": 0.05, "all methods": {"on_each_member's_sign": {"agree": 2, "disagree": 0}, "on_each_pair's_order": {"agree": 1, "disagree": 0}}, "RPBE against rev-vdW-DF2": {"on_each_member's_sign": {"agree": 2, "disagree": 0}, "on_each_pair's_order": {"agree": 1, "disagree": 0}, "mean_difference": 0.13, "mean_absolute_difference_as_percent_of_the_mean_size": 4.7, "mean_absolute_difference_in_changes_between_members_as_percent_of_their_mean_size": 3.8}, "BEEF-vdW against rev-vdW-DF2": {"on_each_member's_sign": {"agree": 2, "disagree": 0}, "on_each_pair's_order": {"agree": 1, "disagree": 0}, "mean_difference": 0.065, "mean_absolute_difference_as_percent_of_the_mean_size": 2.3, "mean_absolute_difference_in_changes_between_members_as_percent_of_their_mean_size": 0.9}, "r²SCAN+rVV10 against rev-vdW-DF2": {"on_each_member's_sign": {"agree": 2, "disagree": 0}, "on_each_pair's_order": {"agree": 1, "disagree": 0}, "mean_difference": 0.29, "mean_absolute_difference_as_percent_of_the_mean_size": 10.4, "mean_absolute_difference_in_changes_between_members_as_percent_of_their_mean_size": 13.2}}}, {"quantity": "the barrier from the shallow state to the deep state, in eV", "methods_and_checks": ["Plane-wave PAW DFT in VASP 6.6.1, with its usual datasets at 450 eV. rev-vdW-DF2 made the structures, from the proposals of the learned potential PET-MAD. RPBE, BEEF-vdW and r²SCAN+rVV10 are single points on those, with all lengths scaled to each one's own lattice. The face is an ideal one, in a small cell with no other defect, and energies are electronic unless they say otherwise. The shallow zone is the first 2 to 3 Å under the face, and the deep one the next as many. The values are for one atom going under, while any others stay on the face. Our check against measurements, mostly quoted ones, had only lone atoms in pure metals, with no halogen and only two on a lattice site. It added the interstitials' zero-point energies. For the deepest H's energy against the enthalpy of solution in the bulk, in 14 cases (H), rev-vdW-DF2 was off by a mean 0.11 eV (24% of their mean size), and by 21% in the changes between them, which met our mark. The first figure is 42% in RPBE, 52% in BEEF-vdW and 23% in r²SCAN+rVV10. For the face's state against the deepest, beside the enthalpy of segregation, in 15 cases (C, S, Si and H), rev-vdW-DF2 was off by a mean 0.29 eV (23% of their mean size), and by 56% in the changes between them, which missed our mark. The first figure is 25% in RPBE, 25% in BEEF-vdW and 30% in r²SCAN+rVV10. Those on a lattice site were off by 0.70 eV (50%) and 0.75 eV (79%), against measurements that we had marked beforehand as weak. For the barriers against measured ones, most of which are of diffusion in the bulk and were set beside the inner hop's, in 15 cases (C, H, N and O), rev-vdW-DF2 was off by a mean 0.24 eV (18% of their mean size), and by 34% in the changes between them, which missed our mark. The first figure is 17% in RPBE, 19% in BEEF-vdW and 19% in r²SCAN+rVV10."], "members": [{"member": "1.3 on each nm²", "rev-vdW-DF2": 0.38, "RPBE": 0.4, "BEEF-vdW": 0.38, "r²SCAN+rVV10": 0.4}, {"member": "5.3 on each nm²", "rev-vdW-DF2": 1.56, "RPBE": 1.42, "BEEF-vdW": 1.49, "r²SCAN+rVV10": 1.72}], "agreement": {"margin": 0.05, "all methods": {"on_each_member's_sign": {"agree": 2, "disagree": 0}, "on_each_pair's_order": {"agree": 1, "disagree": 0}}, "RPBE against rev-vdW-DF2": {"on_each_member's_sign": {"agree": 2, "disagree": 0}, "on_each_pair's_order": {"agree": 1, "disagree": 0}, "mean_difference": -0.06, "mean_absolute_difference_as_percent_of_the_mean_size": 8.2, "mean_absolute_difference_in_changes_between_members_as_percent_of_their_mean_size": 13.6}, "BEEF-vdW against rev-vdW-DF2": {"on_each_member's_sign": {"agree": 2, "disagree": 0}, "on_each_pair's_order": {"agree": 1, "disagree": 0}, "mean_difference": -0.035, "mean_absolute_difference_as_percent_of_the_mean_size": 3.6, "mean_absolute_difference_in_changes_between_members_as_percent_of_their_mean_size": 5.9}, "r²SCAN+rVV10 against rev-vdW-DF2": {"on_each_member's_sign": {"agree": 2, "disagree": 0}, "on_each_pair's_order": {"agree": 1, "disagree": 0}, "mean_difference": 0.09, "mean_absolute_difference_as_percent_of_the_mean_size": 9.3, "mean_absolute_difference_in_changes_between_members_as_percent_of_their_mean_size": 11.9}}}]}